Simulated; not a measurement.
{"formula": "La3Ga2Si4", "space_group": "C2/m", "property": "electric field gradients and quadrupole couplings", "method": {"name": "r²SCAN", "program": "dft", "known_error": "In our tests on 74 crystals, 83 quadrupole couplings of various elements lay typically 10% from the measured ones, and within 25% four times in five, though small ones can be far off."}, "notes": ["The gradients are for atoms at rest. Vzz is the tensor's principal value of largest size. A coupling is the size of eQVzz/h, for the isotope's tabulated quadrupole moment Q (Stone, IAEA, INDC(NDS)-0833, 2021). A site's number counts its element's sites in the structure's order."], "caution": "Some of these results are doubtful; see the notes after them.", "structure": {"cell": {"a": 11.497, "b": 4.164, "c": 8.444, "beta": 95.86}, "sites": [["La", "2a", 0, 0, 0], ["La", "4i", 0.3343, 0, 0.3317], ["Ga", "4i", 0.3735, 0, 0.707], ["Si", "4i", 0.0428, 0, 0.3787], ["Si", "4i", 0.2877, 0, 0.959]], "relaxed_in": "r²SCAN", "starting_structure": "a calculated one from the Alexandria database"}, "values": {"sites": {"La1": {"Vzz_1e21_V_per_m2": 3.39, "asymmetry": 0.21, "isotope": "139La", "quadrupole_coupling_size_MHz": 16.9, "highest_NQR_line_MHz": 3.61}, "La2": {"Vzz_1e21_V_per_m2": 4.2, "asymmetry": 0.29, "isotope": "139La", "quadrupole_coupling_size_MHz": 20.9, "highest_NQR_line_MHz": 4.45}, "Ga": {"Vzz_1e21_V_per_m2": -2.84, "asymmetry": 0.03, "Vzz_axis": "at 81° to its shortest bond (to Si)", "isotope": "69Ga", "quadrupole_coupling_size_MHz": 11.8, "highest_NQR_line_MHz": 5.88}, "Si1": {"Vzz_1e21_V_per_m2": -2.28, "asymmetry": 0.29}, "Si2": {"Vzz_1e21_V_per_m2": -2.66, "asymmetry": 0.6}}}, "ground_state": {"method": "r²SCAN", "program": "dft", "energy_above_hull_meV_per_atom": 24, "magnetic_order": "none"}, "notes_on_the_results": {"notes": ["By Löwdin's projections, Ga's p orbital along the axis of Vzz holds 0.89 electrons, and the two across it 0.73 each on average. These counts move charge from anions to cations, so they compare only between sites with like neighbours, and to about 0.03 electron. In our tests an imbalance of under 0.2 electron followed the gradient poorly.", "At La1, La2, Si1 and Si2, a coarser mesh of k-points may change the gradient by up to a quarter, or by 0.04 × 10²¹ V/m² where it is small."]}, "run_times": {"this_property": ["r²SCAN single point with electric field gradients, 2 runs (9 atoms): 14 s (960 k-points) and 23 s (1,920 k-points) on 16 vCPUs (AMD EPYC).", "r²SCAN single point (9 atoms, 480 k-points): 11 s on 16 vCPUs (AMD EPYC).", "Together these used 13 vCPU-minutes."]}}